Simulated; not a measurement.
{"formula": "La2Cu3Au2", "space_group": "C2/m", "property": "Mössbauer parameters", "of": {"nucleus": "197Au"}, "method": {"name": "r²SCAN", "program": "dft", "known_error": "Those of linear gold(I) were 11 to 38% too small, and those of square-planar gold(III) up to 1.9 mm/s off, most of all where the measured one is near zero."}, "notes": ["Spin–orbit coupling is left out, which can move the gradients at and beside Au. In our tests it moved some heavy elements' by next to nothing, and Bi's in Bi₂Se₃ by over half.", "The line was fitted to shifts from −1.47 to +2.45 mm/s, so one outside that range may be further off."], "structure": {"cell": {"a": 10.476, "b": 4.381, "c": 6.731, "beta": 105.16}, "sites": [["La", "4i", 0.334, 0, 0.2758], ["Cu", "2a", 0, 0, 0], ["Cu", "4i", 0.0604, 0, 0.3738], ["Au", "4i", 0.3822, 0, 0.806]], "relaxed_in": "r²SCAN", "starting_structure": "a calculated one from the Alexandria database"}, "values": {"sites": {"Au": {"isomer_shift_mm_per_s": null, "quadrupole_splitting_mm_per_s": 2.87, "Vzz_1e21_V_per_m2": 25.4, "asymmetry": 0.64, "Vzz_axis": "along a"}}}, "ground_state": {"method": "r²SCAN", "program": "dft", "energy_above_hull_meV_per_atom": 64, "magnetic_order": "none"}, "notes_on_the_results": {"notes": ["The parameters are for atoms at rest. Velocities are for the γ ray of 77.3 keV. The splitting has the sign of eQVzz, for the ground level's tabulated quadrupole moment Q of +547 mb (Stone, IAEA, INDC(NDS)-0833, 2021).", "At Au the isomer shift comes out as +6.01 mm/s.", "By Löwdin's projections in the DFT code, Au's d orbitals hold 9.63 electrons, and dxy + dx²−y² − (dxz + dyz)/2 − dz² is +0.01, with z along the axis of Vzz. These counts move charge from anions to cations, so they compare only between sites with like neighbours, and to about 0.03 electron. A positive imbalance makes Vzz more positive, but uneven p orbitals, which aren't counted, often outweigh it.", "The isomer shift is against a source in Pt, from the density at the nucleus by a straight line that is fitted to the measured shifts of 12 sites. It misses those by nearly a fifth of their range, so the shift isn't given as a value."]}, "run_times": {"this_property": ["r²SCAN single point with electric field gradients (7 atoms, 2,800 k-points): 38 s on 16 vCPUs (Intel Xeon).", "r²SCAN single point with electric field gradients on a coarser k-mesh as a check (7 atoms, 1,280 k-points): 44 s on 4 vCPUs (Intel Xeon).", "r²SCAN single point (7 atoms, 576 k-points): 76 s on 4 vCPUs (Intel Xeon).", "Together these used 18 vCPU-minutes."]}}